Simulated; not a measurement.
{"formula": "CaAgBi", "space_group": "P6_3/mmc", "property": "shifts of the vibrations at Γ with pressure", "method": {"name": "harmonic modes at Γ, from force constants by displacements in r²SCAN+rVV10, in cells with 2% less and more volume, with the shape and atoms relaxed", "program": "The DFT code, with our own scripts for the modes and their slopes", "known_error": "In our only test on a metal, Sb, the slope was nearly twice the measured one, while in 14 insulators without moments, half of 62 measured slopes, all under 10 cm⁻¹ per GPa, were met within 0.4."}, "notes": ["A Grüneisen parameter is −d ln ν/d ln V, and a slope is that times the frequency over the bulk modulus, both at zero pressure and 0 K.", "A line whose frequency is imaginary or zero is given no shift.", "Under 50 cm⁻¹ neither a Grüneisen parameter nor a slope counts as a value, since a small error in the forces can change them much.", "In our tests, two codes' Grüneisen parameters differed by up to 0.15 for lines above 170 cm⁻¹, and mostly by up to 0.4 for those from 90 to 150, and none under 90 was compared. For a line near 90 cm⁻¹ that pressure softens fast, they were −5.9 and −4.4.", "A negative frequency is an imaginary one.", "The k-points can move a metal's low modes far: in our tests a denser mesh raised one by half in one metal, and made a large imaginary one real in another.", "The vibrations are calculated without spin–orbit coupling, which can shift them with such heavy atoms.", "The remaining notes are on the crystal's structure and ground state.", "A real form can lie above another if it is made at high pressure or temperature. DFT can also misrank two forms, as r²SCAN puts rutile above anatase, and hcp Co above bcc."], "caution": "Some of these results are doubtful; see the notes after them.", "values": {"highest_mode_slope_cm-1_per_GPa": null, "highest_mode_gruneisen_parameter": null, "least_gruneisen_parameter_of_modes_from_50_cm-1": null, "modes": [{"frequency_cm-1": -57, "symmetry": "A2u", "allowed_in": "infrared", "gruneisen_parameter": null, "slope_cm-1_per_GPa": null, "kinetic_energy_and_motion": "Ag 65%, Bi 35%"}, {"frequency_cm-1": -10, "symmetry": "B1g", "allowed_in": "neither Raman nor infrared", "gruneisen_parameter": null, "slope_cm-1_per_GPa": null, "kinetic_energy_and_motion": "Ag 79%, Bi 21%"}, {"frequency_cm-1": 47, "symmetry": "E2g", "allowed_in": "Raman", "gruneisen_parameter": null, "slope_cm-1_per_GPa": null, "kinetic_energy_and_motion": "Bi 63%, Ag 37%"}, {"frequency_cm-1": 57, "symmetry": "B1g", "allowed_in": "neither Raman nor infrared", "gruneisen_parameter": null, "slope_cm-1_per_GPa": null, "kinetic_energy_and_motion": "Bi 79%, Ag 21%"}, {"frequency_cm-1": 115, "symmetry": "E2u", "allowed_in": "neither Raman nor infrared", "gruneisen_parameter": null, "slope_cm-1_per_GPa": null, "kinetic_energy_and_motion": "Ca 100%"}, {"frequency_cm-1": 125, "symmetry": "E1u", "allowed_in": "infrared", "gruneisen_parameter": null, "slope_cm-1_per_GPa": null, "kinetic_energy_and_motion": "Ca 87%"}, {"frequency_cm-1": 129, "symmetry": "A2u", "allowed_in": "infrared", "gruneisen_parameter": null, "slope_cm-1_per_GPa": null, "kinetic_energy_and_motion": "Ca 89%"}, {"frequency_cm-1": 146, "symmetry": "E1u", "allowed_in": "infrared", "gruneisen_parameter": null, "slope_cm-1_per_GPa": null, "kinetic_energy_and_motion": "Ag 61%, Bi 37%; stretches Ag–Bi"}, {"frequency_cm-1": 148, "symmetry": "E2g", "allowed_in": "Raman", "gruneisen_parameter": null, "slope_cm-1_per_GPa": null, "kinetic_energy_and_motion": "Ag 63%, Bi 37%; stretches Ag–Bi"}, {"frequency_cm-1": 207, "symmetry": "B2u", "allowed_in": "neither Raman nor infrared", "gruneisen_parameter": null, "slope_cm-1_per_GPa": null, "kinetic_energy_and_motion": "Ca 100%"}], "bulk_modulus_GPa": 41, "percent_change_of_axes_for_1_percent_of_volume": {"a": 0.16, "c": 0.68}}, "structure": {"cell": {"a": 4.82, "c": 7.96}, "sites": [["Ca", "2a", 0, 0, 0], ["Ag", "2c", "1/3", "2/3", 0.25], ["Bi", "2d", "1/3", "2/3", 0.75]], "relaxed_in": "r²SCAN+rVV10", "starting_structure": "a calculated one from the Materials Project"}, "ground_state": {"method": "r²SCAN+rVV10", "program": "dft", "energy_above_hull_meV_per_atom": 44, "magnetic_order": "none"}, "notes_on_the_results": {"notes": ["If it's really a metal, free electrons largely hide the infrared lines.", "An imaginary frequency means that in r²SCAN+rVV10 the crystal would distort along that vibration. Moving the atoms along the vibration at 57i cm⁻¹ would lower the space group to P6_3mc.", "No shift counts as a value, since the structure is unstable as calculated.", "Its harmonic spectrum, by frozen waves, has a mode of 57i cm⁻¹ at Γ, so the crystal may distort at 0 K, and all of this is for the undistorted structure.", "The remaining notes are on the crystal's structure and ground state.", "The crystal lies 44 meV per atom above another structure of this formula, one from the Materials Project in space group P6_3mc.", "The ground state's bands, in r²SCAN+rVV10, touch or overlap only slightly, and that functional can close a real gap.", "Spin–orbit coupling takes the ground state's density of states at the Fermi level from 0.04 to 0.08 per eV per atom."]}, "run_times": {"this_property": ["r²SCAN+rVV10 relaxation in a fixed cell, 5 runs (6 atoms, 700 k-points, 1 step): 5 to 6 s each on 16 vCPUs (AMD EPYC), summing to 28 s.", "r²SCAN+rVV10 finite-difference Γ-point phonons with their ground state, 3 runs (6 atoms, 700 k-points): 73 to 88 s each on 16 vCPUs, summing to 4.0 min.", "Together these used 72 vCPU-minutes."]}}